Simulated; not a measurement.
{"material": "amorphous Zr₀.₈Hf₀.₂O₂ on monolayer MoTe₂", "family": "amorphous insulators on monolayer channels", "design": {"channel": "MoTe2", "host": "Zr", "guest": "Hf", "share": 0.2, "nitrogen": 0}, "what": "one cell of amorphous Zr₀.₈Hf₀.₂O₂", "formula": "Hf7Zr28O70", "method": "Quenched from the melt with the learned potential PET-MAD, which also gave the vibrations, and relaxed with its cell in r²SCAN (our DFT code). The gap with vibrations is from one snapshot, so its difference from the gap at rest is noisy. A gap is at Γ. It passes over one filled level for every 20 anions, and up to as many empty ones that are spread over fewer than ten atoms. The optical permittivity is from r²SCAN in VASP.", "check_against_measurements": {"summary": "This method failed its check, against 20 barriers for holes by photoemission on MoS₂ and WS₂ of one or more layers. A change of insulator was 1.31 eV off (root mean square), where 0.5 was allowed and predicting no change gives 1.28. The values were 1.0 eV off, and the worst, one each of TiO₂ and ZnO, 2.5 eV. Three changes of channel on silica were 0.95 eV off, against 0.57. Six conduction edges by internal photoemission were from 0.4 eV too low to 1.4 eV too high. These figures are from before hydrogen was tethered to the anions in the melt. The channel's gap, which the barrier for electrons subtracts, is unchecked, as are the density, the permittivity and the bonds.", "properties": {}}, "caveats": ["By our own rule, a cell is partly crystallised if its cations' strongest Bragg peak is over half a perfect crystal's. Glassy ones have 0.15 to 0.4 of it, and some lie between.", "The hybrid's gaps of these glasses can miss those of real films by about 2 eV either way. Silica's is 9.9 eV against a measured 8.9 (Afanas'ev and Stesmans, 2000)."], "quench_ps": 14.1, "partly_crystallised": false, "density_g_cm3": 6.187, "optical_permittivity_zz": 4.575, "gap_ev": {"r2scan": 4.41, "hse06": 5.513, "dielectric_dependent_pbe0": 5.979, "dielectric_dependent_pbe0_with_vibrations": 5.743}, "cations": {"Hf": {"anions_around": 6.714, "median_bond_angstrom": 2.111}, "Zr": {"anions_around": 6.821, "median_bond_angstrom": 2.147}}, "largest_force_left_ev_angstrom": 0.023, "structure_from_learned_potential": {"lattice_angstrom": [[10.982, 0.0, 0.0], [0.0, 10.982, 0.0], [0.0, 0.0, 10.982]], "sites_fractional": [["O", 0.241, 0.3292, 0.9946], ["O", 0.6499, 0.4262, 0.86], ["O", 0.2048, 0.5958, 0.0572], ["O", 0.1914, 0.0105, 0.6697], ["O", 0.4669, 0.4807, 0.0398], ["O", 0.5924, 0.8984, 0.235], ["Zr", 0.7872, 0.0022, 0.4751], ["Zr", 0.0631, 0.3835, 0.8382], ["Zr", 0.4096, 0.3024, 0.0692], ["Zr", 0.7849, 0.3397, 0.9557], ["Zr", 0.9343, 0.2672, 0.3554], ["Hf", 0.3553, 0.6423, 0.4816], ["Zr", 0.1162, 0.3002, 0.1245], ["O", 0.9297, 0.4415, 0.4471], ["O", 0.3374, 0.7327, 0.8343], ["O", 0.4772, 0.1692, 0.2059], ["Zr", 0.3235, 0.949, 0.5239], ["O", 0.5583, 0.7054, 0.5271], ["O", 0.9059, 0.8771, 0.8396], ["Zr", 0.321, 0.2789, 0.3679], ["O", 0.3631, 0.7553, 0.1149], ["O", 0.1927, 0.2405, 0.7685], ["Zr", 0.8153, 0.6343, 0.1748], ["Hf", 0.6019, 0.1053, 0.9569], ["O", 0.2275, 0.6496, 0.2973], ["O", 0.6769, 0.3005, 0.6423], ["O", 0.453, 0.9445, 0.8053], ["O", 0.1695, 0.6517, 0.5251], ["O", 0.6245, 0.1005, 0.4087], ["O", 0.9972, 0.0272, 0.9945], ["Zr", 0.7637, 0.6769, 0.5392], ["Zr", 0.6521, 0.8501, 0.0566], ["O", 0.0068, 0.5686, 0.8841], ["Zr", 0.8476, 0.3958, 0.6125], ["O", 0.3615, 0.7895, 0.6067], ["O", 0.9507, 0.7019, 0.4588], ["O", 0.8881, 0.5941, 0.6599], ["O", 0.0658, 0.3893, 0.2737], ["Zr", 0.1811, 0.6485, 0.8769], ["O", 0.2129, 0.4892, 0.7852], ["O", 0.2444, 0.447, 0.449], ["O", 0.8861, 0.2184, 0.5356], ["O", 0.2467, 0.2315, 0.5411], ["Zr", 0.8824, 0.6977, 0.8115], ["O", 0.4905, 0.9755, 0.0509], ["O", 0.3273, 0.0729, 0.3769], ["O", 0.6942, 0.5077, 0.5745], ["Hf", 0.4265, 0.9827, 0.2385], ["O", 0.724, 0.8429, 0.4378], ["O", 0.9984, 0.6377, 0.2185], ["Hf", 0.8088, 0.0182, 0.7708], ["O", 0.9223, 0.9371, 0.5855], ["O", 0.2602, 0.9372, 0.1785], ["Zr", 0.1461, 0.0417, 0.2915], ["O", 0.0809, 0.7713, 0.7486], ["O", 0.7483, 0.1716, 0.8645], ["O", 0.4302, 0.0703, 0.6147], ["O", 0.2503, 0.0196, 0.9068], ["O", 0.4589, 0.6055, 0.3302], ["O", 0.739, 0.6325, 0.3401], ["Zr", 0.0821, 0.9561, 0.848], ["O", 0.4429, 0.1897, 0.9166], ["O", 0.538, 0.762, 0.9372], ["O", 0.7667, 0.6864, 0.9534], ["O", 0.4815, 0.2977, 0.4388], ["O", 0.8793, 0.3752, 0.795], ["Zr", 0.9041, 0.996, 0.1398], ["Zr", 0.5157, 0.7763, 0.7295], ["Zr", 0.0596, 0.8023, 0.5608], ["Zr", 0.6695, 0.1726, 0.2403], ["O", 0.0111, 0.1577, 0.1981], ["O", 0.6936, 0.0467, 0.6312], ["Hf", 0.6093, 0.5818, 0.9638], ["Zr", 0.5623, 0.186, 0.5609], ["O", 0.6291, 0.2631, 0.0582], ["Zr", 0.269, 0.3905, 0.6327], ["O", 0.8362, 0.0775, 0.3125], ["Zr", 0.367, 0.5801, 0.1701], ["O", 0.0375, 0.9008, 0.2276], ["O", 0.0712, 0.146, 0.4256], ["O", 0.0542, 0.3597, 0.6453], ["Hf", 0.5849, 0.7464, 0.3402], ["O", 0.2388, 0.188, 0.2064], ["O", 0.9774, 0.3218, 0.9983], ["Zr", 0.0746, 0.1697, 0.6131], ["O", 0.8226, 0.8231, 0.1377], ["O", 0.7775, 0.3084, 0.2714], ["O", 0.6166, 0.6779, 0.1433], ["O", 0.5438, 0.6029, 0.7854], ["O", 0.9792, 0.0987, 0.7617], ["O", 0.4343, 0.3018, 0.6938], ["Zr", 0.3374, 0.1203, 0.7742], ["O", 0.4179, 0.8531, 0.3823], ["O", 0.761, 0.4874, 0.0687], ["O", 0.721, 0.7668, 0.702], ["Zr", 0.0694, 0.5587, 0.3848], ["Zr", 0.3588, 0.8696, 0.9581], ["Hf", 0.562, 0.446, 0.6901], ["O", 0.7225, 0.0532, 0.1019], ["O", 0.152, 0.8155, 0.9784], ["O", 0.4064, 0.5198, 0.6055], ["O", 0.3343, 0.3968, 0.2176], ["O", 0.1594, 0.9068, 0.4444], ["O", 0.687, 0.9508, 0.8952], ["Zr", 0.1562, 0.7613, 0.1614]]}, "structure_after_r2scan": {"lattice_angstrom": [[10.984, 0.028, 0.132], [0.028, 10.721, -0.015], [0.132, -0.015, 11.225]], "sites_fractional": [["O", 0.234, 0.3292, 0.0136], ["O", 0.6296, 0.4102, 0.8538], ["O", 0.2321, 0.609, 0.0463], ["O", 0.1974, 0.0153, 0.6952], ["O", 0.4646, 0.4741, 0.0494], ["O", 0.5964, 0.8856, 0.2368], ["Zr", 0.7794, 0.0052, 0.4689], ["Zr", 0.0464, 0.3924, 0.8211], ["Zr", 0.3942, 0.2916, 0.0905], ["Zr", 0.773, 0.3226, 0.9356], ["Zr", 0.9221, 0.2601, 0.3381], ["Hf", 0.4104, 0.68, 0.4992], ["Zr", 0.0929, 0.2506, 0.0907], ["O", 0.9245, 0.4236, 0.4392], ["O", 0.3336, 0.7652, 0.8414], ["O", 0.4723, 0.1545, 0.2159], ["Zr", 0.315, 0.9455, 0.5406], ["O", 0.5969, 0.6776, 0.5019], ["O", 0.9039, 0.8894, 0.8755], ["Zr", 0.2884, 0.2776, 0.3719], ["O", 0.3641, 0.7753, 0.1434], ["O", 0.1826, 0.2577, 0.7818], ["Zr", 0.8315, 0.6157, 0.14], ["Hf", 0.5836, 0.093, 0.9417], ["O", 0.2182, 0.6348, 0.2885], ["O", 0.6677, 0.3023, 0.6156], ["O", 0.4538, 0.9814, 0.837], ["O", 0.2377, 0.756, 0.5459], ["O", 0.621, 0.0992, 0.4054], ["O", 0.0144, 0.0673, 0.0073], ["Zr", 0.7802, 0.6995, 0.5526], ["Zr", 0.6545, 0.8425, 0.0571], ["O", 0.0076, 0.5798, 0.8968], ["Zr", 0.8465, 0.3701, 0.5989], ["O", 0.4434, 0.8202, 0.6243], ["O", 0.999, 0.6809, 0.4445], ["O", 0.9293, 0.6521, 0.655], ["O", 0.0361, 0.3748, 0.2307], ["Zr", 0.1897, 0.6588, 0.8795], ["O", 0.1949, 0.5072, 0.7626], ["O", 0.2057, 0.44, 0.455], ["O", 0.8814, 0.1838, 0.5136], ["O", 0.2492, 0.221, 0.5656], ["Zr", 0.8952, 0.7087, 0.8234], ["O", 0.4924, 0.9757, 0.063], ["O", 0.3176, 0.0635, 0.3854], ["O", 0.7296, 0.5217, 0.6088], ["Hf", 0.4213, 0.9623, 0.2495], ["O", 0.7451, 0.8308, 0.4211], ["O", 0.0085, 0.6287, 0.1884], ["Hf", 0.7998, 0.9936, 0.7557], ["O", 0.895, 0.9041, 0.5887], ["O", 0.2501, 0.9515, 0.1809], ["Zr", 0.1412, 0.0379, 0.3075], ["O", 0.0819, 0.7875, 0.765], ["O", 0.7355, 0.1532, 0.8464], ["O", 0.4234, 0.0691, 0.6258], ["O", 0.2429, 0.0384, 0.9227], ["O", 0.4656, 0.6196, 0.3304], ["O", 0.7748, 0.6106, 0.3075], ["Zr", 0.0821, 0.9724, 0.8551], ["O", 0.4338, 0.2033, 0.9256], ["O", 0.5219, 0.7552, 0.9588], ["O", 0.7582, 0.6819, 0.9476], ["O", 0.4473, 0.297, 0.4504], ["O", 0.8629, 0.3938, 0.7825], ["Zr", 0.9083, 0.9839, 0.136], ["Zr", 0.5382, 0.808, 0.7751], ["Zr", 0.0583, 0.7904, 0.5744], ["Zr", 0.6625, 0.1521, 0.2231], ["O", 0.0068, 0.134, 0.2152], ["O", 0.6831, 0.0385, 0.6237], ["Hf", 0.6019, 0.568, 0.961], ["Zr", 0.5445, 0.184, 0.5498], ["O", 0.6271, 0.2426, 0.0527], ["Zr", 0.2712, 0.3963, 0.6293], ["O", 0.8221, 0.0568, 0.2958], ["Zr", 0.3736, 0.5817, 0.179], ["O", 0.0348, 0.8916, 0.2398], ["O", 0.0975, 0.1975, 0.4115], ["O", 0.0335, 0.3398, 0.6398], ["Hf", 0.6261, 0.7184, 0.3208], ["O", 0.234, 0.1952, 0.2067], ["O", 0.9643, 0.317, 0.9721], ["Zr", 0.0797, 0.1522, 0.599], ["O", 0.8293, 0.8094, 0.1257], ["O", 0.7628, 0.2947, 0.2621], ["O", 0.6248, 0.6628, 0.138], ["O", 0.5505, 0.6139, 0.7858], ["O", 0.9693, 0.0832, 0.7446], ["O", 0.4311, 0.3096, 0.7012], ["Zr", 0.3329, 0.1401, 0.7816], ["O", 0.4126, 0.8523, 0.3993], ["O", 0.754, 0.4705, 0.0453], ["O", 0.728, 0.7844, 0.7105], ["Zr", 0.0658, 0.5345, 0.3479], ["Zr", 0.3474, 0.8877, 0.9789], ["Hf", 0.5664, 0.4547, 0.6881], ["O", 0.7308, 0.0328, 0.081], ["O", 0.1453, 0.8249, 0.9884], ["O", 0.4106, 0.5249, 0.602], ["O", 0.3452, 0.4024, 0.2389], ["O", 0.1207, 0.9635, 0.4854], ["O", 0.6659, 0.9261, 0.879], ["Zr", 0.1562, 0.76, 0.1634]]}, "run_times": ["r²SCAN and HSE06 on the channel in our DFT code, 2 runs (3 to 12 atoms): 17 to 235 s each on 16 vCPUs (AMD EPYC, Intel Xeon).", "melt, quench and vibrations of the glass with PET-MAD, 6 runs (105 atoms): 776 to 2,480 s each on 4 vCPUs (AMD EPYC, Intel Xeon).", "r²SCAN relaxation of the glass in our DFT code, 6 runs (105 atoms): 126 to 591 s each on 16 vCPUs (AMD EPYC, Intel Xeon).", "levels of the glass in our DFT code, once with HSE06 and twice with dielectric-dependent PBE0, 6 runs (105 atoms): 230 to 538 s each on 16 vCPUs (AMD EPYC, Intel Xeon).", "melt and quench of the film with PET-MAD, 16 runs (147 atoms): 1,835 to 2,828 s each on 4 vCPUs (AMD EPYC).", "relaxation of the sheet on the film with PET-MAD and D3, 16 runs (183 atoms): 427 to 853 s each on 4 vCPUs (AMD EPYC).", "r²SCAN+rVV10 relaxation of the stack in our DFT code, 16 runs (183 atoms): 110 to 487 s each on 16 vCPUs (AMD EPYC, Intel Xeon)."]}